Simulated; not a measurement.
{"formula": "Ca3Rh2As3", "space_group": "Cmcm", "property": "relaxed structure and formation energy", "method": {"name": "r²SCAN", "program": "dft", "known_error": "On compounds other than oxides and halides in our tests, it missed measured formation enthalpies by 0.06 eV per atom and volumes by 1.6% on average. Its competing phases and elements may have used any of our builds. Put on one zero, their energies agreed within 0.13 meV per atom in nine of ten, but about one magnetic run in fifty ended in another state."}, "notes": ["DFT took every step of the relaxation. No distortion of lower symmetry was looked for, except any that an order of spins or orbitals brings, so the crystal may be unstable against one.", "The hull is built from a list of measured and predicted phases of these elements, in the same method. Most of those were relaxed by a learned potential and then loosely by DFT, which in a few left the potential's cell as it was.", "In our tests the cohesive energies of 22 transition metals missed by 0.4 eV per atom on average, and a compound carries its elements' errors in proportion.", "The states at the Fermi level are averaged over about 0.1 eV.", "A label such as Ca1 counts that element's sites, in the structure's order.", "The formation energy is relative to fcc Ca, fcc Rh and black As (not its usual form).", "Our list of phases has no other structure of this formula, so none was compared."], "caution": "Some of these results are doubtful; see the notes after them.", "values": {"formation_energy_eV_per_atom": -1.029, "energy_above_hull_meV_per_atom": 75, "cohesive_energy_eV_per_atom": 4.25, "band_gap_eV": 0.0, "states_at_fermi_level_per_eV_per_atom": 0.47, "unenhanced_sommerfeld_coefficient_mJ_per_K2_per_mol_of_atoms": 1.12, "density_g_per_cm3": 5.6, "volume_Å3_per_atom": 20.43, "magnetic_order": "none", "dimensions_of_bonding": 3, "is_polar": false, "nearest_neighbours_Å": {"Rh–As": 2.45, "Ca–As": 3.0}, "neighbours": {"Ca1": "5 As (2 at 3.00, 2 at 3.03 and 1 at 3.26 Å) and 4 Rh at 3.16 Å", "Ca2": "7 As at 3.04 to 3.29 Å and 4 Rh (1 at 3.10, 2 at 3.13 and 1 at 3.21 Å)", "Rh": "4 As (2 at 2.45 and 2 at 2.59 Å) and 6 Ca at 3.10 to 3.21 Å", "As1": "2 Rh at 2.59 Å (116° apart) and 7 Ca (2 at 3.00, 4 at 3.06 and 1 at 3.26 Å)", "As2": "3 Rh (2 at 2.45 and 1 at 2.59 Å), 1 As at 2.93 Å and 6 Ca at 3.03 to 3.29 Å"}, "shortest_distances_of_other_pairs_Å": {"Ca–Ca": 3.58, "Rh–Rh": 3.59}, "lowest_mixture_of_other_formulas": [{"formula": "Ca5Rh19As12", "space_group": "P-62m", "share_of_atoms": 0.474, "formation_energy_eV_per_atom": -0.804, "structure_is_by_analogy": true}, {"formula": "Ca3As2", "space_group": "Pnma", "share_of_atoms": 0.296, "formation_energy_eV_per_atom": -1.376, "structure_is_from": "our own calculations"}, {"formula": "Ca4As3", "space_group": "Pbam", "share_of_atoms": 0.23, "formation_energy_eV_per_atom": -1.372, "structure_is_from": "the Materials Project"}], "energy_above_that_mixture_meV_per_atom": 75, "lower_form_from_a_second_start": {"space_group": "Cmcm", "cell": {"a": 4.25, "b": 10.98, "c": 14.123}, "sites": [["Ca", "4c", 0, 0.1552, 0.25], ["Ca", "8f", 0, 0.423, 0.1126], ["Rh", "8f", 0, 0.277, 0.5718], ["As", "4c", 0, 0.8435, 0.25], ["As", "8f", 0, 0.1168, 0.0478]]}}, "structure": {"cell": {"a": 4.298, "b": 10.694, "c": 14.224}, "sites": [["Ca", "4c", 0, 0.138, 0.25], ["Ca", "8f", 0, 0.4168, 0.1108], ["Rh", "8f", 0, 0.2944, 0.5952], ["As", "4c", 0, 0.8334, 0.25], ["As", "8f", 0, 0.1276, 0.0371]], "relaxed_in": "r²SCAN", "before_relaxation": {"source": "a calculated one from the Alexandria database", "space_group": "Cmcm", "cell": {"a": 4.33, "b": 10.732, "c": 14.319}, "sites": [["Ca", "4c", 0, 0.1368, 0.25], ["Ca", "8f", 0, 0.4162, 0.1112], ["Rh", "8f", 0, 0.2957, 0.5959], ["As", "4c", 0, 0.833, 0.25], ["As", "8f", 0, 0.1266, 0.0361]]}}, "notes_on_the_results": {"notes": ["Through its 5 As, Ca1 shares faces with 2 Ca, edges with 4 Ca and 4 Rh, and corners with 14 Ca (Ca–As–Ca 92 to 135°) and 4 Rh. Through its 7 As, Ca2 shares faces with 4 Ca and 3 Rh, edges with 7 Ca and 1 Rh, and corners with 10 Ca and 8 Rh. Through its 4 As, Rh shares faces with 3 Ca, edges with 3 Ca and 2 Rh, and corners with 10 Ca and 3 Rh (Rh–As–Rh 116 to 123°).", "Started from a learned potential's guess instead, DFT relaxes the crystal into another form, with space group Cmcm and 20.59 Å³ per atom, which is 10 meV per atom lower, and which the energy above the hull doesn't count.", "Neighbours in that form: Ca1 has 5 As (2 at 2.89, 2 at 2.96 and 1 at 3.42 Å) and 4 Rh at 3.38 Å. Ca2 has 6 As (2 at 3.01 and 4 at 3.14 Å) and 3 Rh (1 at 3.06 and 2 at 3.11 Å) [1 more As at 3.48 Å]. Rh has 4 As (1 at 2.44, 2 at 2.45 and 1 at 2.84 Å), 2 Rh at 3.00 Å and 3 Ca (1 at 3.06 and 2 at 3.11 Å) [RhAs₄ tetrahedron, uneven bonds, angles 104 to 121°]. As1 has 2 Rh at 2.84 Å and 7 Ca (2 at 2.96, 4 at 3.01 and 1 at 3.42 Å). As2 has 3 Rh (1 at 2.44 and 2 at 2.45 Å), 5 Ca (1 at 2.89 and 4 at 3.14 Å) and 1 As at 2.90 Å. The shortest Ca–Ca distance is 3.52 Å.", "The other values and the later notes are of the crystal, and not of that form.", "No lower state came from starting with parallel or opposed spins."]}, "run_times": {"relaxation_and_ground_state": ["The learned potential PET-MAD, first guess at the structure, which DFT may not use (16 atoms): 12 s on 4 vCPUs (Intel Xeon).", "r²SCAN single point, 4 runs (16 atoms): from 13 s (120 k-points, light settings) to 19 s (40 k-points, spin-polarised) on 4 vCPUs (Intel Xeon), summing to 63 s.", "r²SCAN single point, 16 runs: from 7 s to 44 s (both of those: 16 atoms, 120 k-points, spin-polarised, light settings) on 16 vCPUs, summing to 6.4 min.", "r²SCAN relaxation, 3 runs (16 atoms): from 14 s (54 k-points, 5 steps) to 27 s (180 k-points, 7 steps) on 16 vCPUs (Intel Xeon), summing to 66 s.", "r²SCAN single point with band energies (16 atoms, 180 k-points, bands at 150 k-points): 26 s on 16 vCPUs (Intel Xeon).", "Together these used 2.2 vCPU-hours."]}}